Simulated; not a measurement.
{"formula": "C6H24I2N4O2", "space_group": "P2_1/c", "property": "Bader charges", "method": {"name": "r²SCAN+rVV10, with Bader's analysis of the density", "program": "our DFT code", "known_error": "In our tests on over 100 crystals, our DFT code's and VASP's mean charges of an element differed by 0.01 e in the median, and by about 0.3 e at most, in perchlorates, where our DFT code's match a calculation with all the electrons."}, "notes": ["Sites are numbered by element in the order of the structure's list, and are given only where an element's atoms differ by 0.05 e or more.", "A Bader charge is not an oxidation state: in a salt it's usually smaller, and in an alloy it also counts how the atoms share the space.", "Our own script averages the atoms' charges, and gives any maximum of the density on a bond between two like atoms of a non-metal or metalloid to those atoms.", "The values leave out spin–orbit coupling.", "The remaining notes are on the crystal's structure and ground state.", "In a crystal of molecules, the gap in r²SCAN+rVV10 was typically 35 to 45% narrower than by G₀W₀ in our tests.", "With spin–orbit coupling a gap in r²SCAN+rVV10 is usually too narrow, so it needn't be nearer the real one than the gap without."], "structure": {"cell": {"a": 4.644, "b": 11.285, "c": 13.63, "beta": 90.93}, "sites": [["C", "4e", 0.0824, 0.0988, 0.1975], ["C", "4e", 0.0961, 0.5149, 0.0437], ["C", "4e", 0.1009, 0.5744, 0.2137], ["H", "4e", -0.0129, 0.652, 0.4478], ["H", "4e", 0.2011, 0.0199, 0.1751], ["H", "4e", 0.214, 0.1073, 0.3866], ["H", "4e", 0.2333, 0.1713, 0.2118], ["H", "4e", 0.2471, 0.568, 0.4046], ["H", "4e", 0.2512, 0.5022, 0.2305], ["H", "4e", 0.2273, 0.6538, 0.1958], ["H", "4e", 0.2216, 0.713, 0.3679], ["H", "4e", 0.24, 0.0594, 0.561], ["H", "4e", 0.2318, 0.592, 0.0266], ["H", "4e", 0.2662, 0.5868, 0.8424], ["H", "4e", 0.4161, 0.6617, 0.7589], ["O", "4e", 0.3711, 0.6635, 0.8284], ["N", "4e", 0.0798, 0.038, 0.3698], ["N", "4e", 0.1068, 0.6353, 0.3859], ["I", "4e", 0.3759, 0.1641, 0.9169]], "relaxed_in": "r²SCAN+rVV10", "starting_structure": "a measured one from the Crystallography Open Database"}, "values": {"mean_charges_e": {"C": 0.32, "H": 0.27, "O": -1.26, "N": -1.13, "I": -0.7}, "charges_of_unlike_sites_e": {"C1": 0.29, "C2": 0.33, "C3": 0.35, "H1": 0.46, "H2": 0.06, "H3": 0.38, "H4": 0.06, "H5": 0.45, "H6": 0.04, "H7": 0.02, "H8": 0.54, "H9": 0.04, "H10": 0.02, "H11": 0.62, "H12": 0.57, "N1": -1.11, "N2": -1.16}, "mean_basin_volumes_Å3": {"C": 7.8, "H": 4.7, "O": 20.0, "N": 12.6, "I": 52.8}}, "ground_state": {"method": "r²SCAN+rVV10", "program": "our DFT code", "energy_above_hull_meV_per_atom": 77, "magnetic_order": "none"}, "notes_on_the_results": {"notes": ["The remaining notes are on the crystal's structure and ground state.", "Its volume ends 5% smaller than in the measured structure from which it began. The calculation leaves out thermal and zero-point expansion."]}, "run_times": {"this_property": ["Our DFT code, r²SCAN+rVV10 single point with Bader charges (76 atoms, 56 k-points): 23 s on 16 vCPUs (AMD EPYC)."]}}